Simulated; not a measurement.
{"formula": "SrP3", "space_group": "C2/m", "property": "surface energy and work function", "of": {"face": "(1 0 0)", "termination": "P, with 2 P at 1.08 Å beneath it as cut"}, "method": {"name": "r²SCAN on a slab", "program": "dft", "known_error": "In our r²SCAN tests, work functions were 0.2 eV too low on average and up to 0.7 (37 faces of 16 crystals), and five elements' mean surface energies within 21% of measurement; compounds' are untested."}, "notes": ["The surface stress is rough: in our test on one face of a metal, it went from 0.8 to 1.9 N/m with the mesh and the thickness.", "The cut breaks 14.2 Sr–P (3.14 to 3.25 Å) and 2.4 P–P (2.27 Å) bonds per nm², for the two new faces together.", "The slab is bare and stoichiometric. A learned potential (PET-OMat) chose its cut and starting positions, from which r²SCAN relaxed it. A reconstruction may have been missed, and no other thickness was tried.", "The remaining notes are on the crystal's structure and ground state.", "The measured crystal that matches it was made under high pressure, and may be only metastable at normal pressure."], "caution": "The crystal's structure or ground state is in some doubt; see the notes after the results.", "values": {"surface_energy_J_per_m2": 0.71, "work_function_eV": 4.38, "tensile_surface_stress_averaged_over_directions_N_per_m": 1.7, "outer_atoms_move_out_from_slab_middle_A": {"P": -0.29}}, "structure": {"cell": {"a": 9.199, "b": 7.343, "c": 5.747, "beta": 113.31}, "sites": [["Sr", "4i", 0.1624, 0, 0.3546], ["P", "4i", 0.4874, 0, 0.1884], ["P", "8j", 0.1406, 0.2463, 0.8215]], "relaxed_in": "r²SCAN", "starting_structure": "a measured one from the Crystallography Open Database", "slab": {"atoms": 24, "thickness_A": 12.7, "surface_cell": {"a": 5.75, "b": 7.34, "gamma": 90.0}}}, "ground_state": {"method": "r²SCAN", "program": "dft", "energy_above_hull_meV_per_atom": 0, "magnetic_order": "none"}, "notes_on_the_results": {"notes": ["The remaining notes are on the crystal's structure and ground state.", "The ground state's bands, in r²SCAN, touch or overlap only slightly, and that functional can close a real gap."]}, "run_times": {"this_property": ["The learned potential PET-OMat, first guess at the structure, which DFT may not use (8 atoms): 15 s on 4 vCPUs (AMD EPYC).", "The learned potential PET-OMat, screening and relaxations of candidate slabs, 3 runs (at most 128 atoms): from 46 s (1 face) to 3.5 min (12 faces) on 16 vCPUs (AMD EPYC), summing to 5.2 min.", "r²SCAN relaxation in a fixed cell, 3 runs (24 atoms, cell with vacuum): from 25 s (49 k-points, 6 steps) to 57 s (49 k-points, 7 steps) on 16 vCPUs (AMD EPYC), summing to 1.8 min.", "r²SCAN single point, 6 runs: from 13 s (8 atoms, 1,300 k-points) to 41 s (24 atoms, 100 k-points, cell with vacuum) on 16 vCPUs (AMD EPYC), summing to 2.3 min.", "r²SCAN single point with band energies, 2 runs (24 atoms, 100 k-points, cell with vacuum): 35 s (bands at 24 k-points) and 55 s (bands at 38 k-points) on 16 vCPUs (AMD EPYC).", "Together these used 2.9 vCPU-hours.", "These runs were for 3 cuts of its faces together."]}}